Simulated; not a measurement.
{"formula": "BiPdTeO6", "space_group": "P-31c", "property": "electronic permittivity and Born charges", "method": {"name": "HSE06 perturbation theory, with the ions held, on the structure from r²SCAN, in its magnetic order and averaged over that order's domains", "program": "dft", "known_error": "In our tests of HSE06 on 15 magnetic insulators, beside four in which it gave no value or didn't finish, the electronic permittivity was typically 6% from the measured one, and no crystal's mean error was much over 10%, except in two compounds of Eu, whose values were 20 and 51% too high, but no tested crystal had a moment on a 4d or 5d metal."}, "notes": ["The indices and the reflectance, at normal incidence, hold well below the gap and above the vibrations, and the polarisability is by Clausius and Mossotti's relation. A single permittivity is a mean over directions, and the single index and the reflectance follow from the mean electronic permittivity. The principal indices are listed lowest first, and the birefringence is their spread.", "Tensors have x along a and y in the plane of a and b, and a Born tensor is that of the atom at its site's listed position, with a row for each direction of the field.", "The structure's stability wasn't tested in HSE06.", "The values leave out spin–orbit coupling.", "The remaining notes are on the crystal's structure and ground state.", "r²SCAN can choose the wrong magnetic order, or give one to a crystal that really has none."], "caution": "Some of these results are doubtful; see the notes after them.", "structure": {"cell": {"a": 5.308, "c": 9.894}, "sites": [["Bi", "2b", 0, 0, 0], ["Pd", "2c", "1/3", "2/3", 0.25], ["Te", "2d", "2/3", "1/3", 0.25], ["O", "12i", 0.0218, 0.3739, 0.6398]], "relaxed_in": "r²SCAN", "starting_structure": "a calculated one from the Alexandria database"}, "values": {"electronic_permittivity": 5.83, "refractive_index": 2.42, "principal_refractive_indices": [2.273, 2.483, 2.483], "birefringence": 0.21, "reflectance_below_the_gap": 0.172, "electronic_polarisability_Å3_per_formula_unit": 17.8, "electronic_permittivity_tensor": [[6.17, 0, 0], [0, 6.17, 0], [0, 0, 5.17]], "born_charges_e": [{"site": "Bi", "mean": 5.42, "tensor": [[4.97, 0.37, 0], [-0.37, 4.97, 0], [0, 0, 6.33]]}, {"site": "Pd", "mean": 2.83, "tensor": [[3.29, 0, 0], [0, 3.29, 0], [0, 0, 1.91]]}, {"site": "Te", "mean": 5.58, "tensor": [[6.33, 0, 0], [0, 6.33, 0], [0, 0, 4.08]]}, {"site": "O", "mean": -2.31, "tensor": [[-2.45, 0.01, 0.73], [-0.13, -2.41, -0.98], [0.61, -1.13, -2.05]]}]}, "ground_state": {"method": "r²SCAN", "program": "dft", "energy_above_hull_meV_per_atom": 7, "magnetic_order": "antiferromagnetic"}, "notes_on_the_results": {"notes": ["Where the gap without exact exchange is narrow or closed, as it is here, HSE06's electronic permittivity can be far off. In our test on PbS, as HSE06 relaxed it, it was 24% too low.", "The remaining notes are on the crystal's structure and ground state.", "A distortion to a lower symmetry strains the crystal by up to 1.9% and shifts atoms by up to 0.06 Å, which is averaged out in the structure that is given.", "Without a U, the gap in r²SCAN of a compound with moments on an open d shell can be several times too narrow."]}, "run_times": {"this_property": ["HSE06 single point (18 atoms, 40 k-points, spin-polarised): 70 s on 16 vCPUs (AMD EPYC).", "HSE06 DFPT permittivity and Born charges with their ground state (18 atoms, 40 k-points, further k-points of its own for the field's response, spin-polarised): 7.8 min on 32 vCPUs (AMD EPYC).", "Together these used 4.5 vCPU-hours."]}}